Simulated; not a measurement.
{"step": "Si–H → bare Si + H in a nearby bond", "site": "a dangling bond on Si, backed by two Si and one Ge", "place": "0.8 Å into the Si₀.₇₅Ge₀.₂₅ from interface 2, strained Si₀.₇₅Ge₀.₂₅(110) under SiO₂", "stack": "SiO₂ on strained Si₀.₇₅Ge₀.₂₅(110)", "series": ["H that leaves one passivated site, to end in a nearby bond (at H125, a dangling bond on Si, backed by two Si and one Ge) in a stack of SiO₂ on strained Si₀.₇₅Ge₀.₂₅(110), by the charge", "the step X–H → bare X + H in a nearby bond (X is the site's own atom), at the dangling bonds in a stack of SiO₂ on strained Si₀.₇₅Ge₀.₂₅(110)"], "model": "The clean cell has 231 atoms and is 10.9 × 11.5 Å in the plane. It repeats 19 Å of Si₀.₇₅Ge₀.₂₅ and 12 Å of amorphous SiO₂, with no vacuum. In the plane the Si₀.₇₅Ge₀.₂₅ has r²SCAN's lattice constant of Si (a = 5.444 Å). The alloy has its share of Ge in each plane, at random, but its atoms that bond to the film's anions are all Si, and so are those that bear H. Its band edges are those of a 16-atom cell, which in r²SCAN lay within 0.06 eV (about 10% of the gap) of the mean of six random 64-atom ones. The film is one small, fully bonded network of about 2.3 g/cm³, which stands in for the glass. The channel's atoms with one, two and three bonds to O number 10, 1 and 0 at interface 1, and 10, 0 and 0 at interface 2. The cell has the bonds of a model of SiO₂ on Si(110). That is one of 48 networks that were annealed by switching bonds under a model of springs, with six H atoms on chosen sorts of site. The learned potential PET-MAD relaxed the lowest, and r²SCAN chose among eight for a low energy, a clean gap, a small field in the channel and a usual density. The cell was aged until 47 anneals and pushes with PET-MAD proposed nothing that r²SCAN put 0.01 eV lower. r²SCAN then relaxed its atoms and its period. A real interface has many local structures, and this is only one.", "method": "Plane-wave PAW DFT in our DFT code, with waves that fade out about a cutoff of 510 eV and end at 561, the one k-point (¼, ¼, ¼) and 0.01 eV of Gaussian smearing. A model of springs sketched routes for this step, with its possible partners and the sides from which they meet. A learned potential followed those, and proposed 4 routes. The meta-GGA r²SCAN took a single point at each one's top, and relaxed the ends of each, with all atoms free in a fixed lattice. It ran a climbing-image nudged elastic band of five inner images on 2 of them, and the one with about the lowest top is given, with a preference for the named bonds and for low ends. The screened hybrid HSE06 then relaxed that route's ends and band again. The values in the double range-separated hybrid HISS are single points on HSE06's structures. The values in the GGA RPBE are single points on r²SCAN's structures. The periodic images of each stage's fitted dipole are removed by this study's own model of layered dielectrics. Every functional's start, top and end were solved with a search for lower electronic states. This is one step at one site of one model, and another mechanism can be lower. The energies have no vibrations, tunnelling or temperature.", "known_errors": "Against 10 measured activation energies of H₂'s reaction with dangling bonds and of the H's loss, with zero-point terms, HSE06 was 0.35 eV off on average (16% of their size). That missed our marks, but beat predicting no change between like cases. The others' mean misses were: HISS 0.36 eV (17%), r²SCAN 0.39 eV (18%). At the Si and Ge of a channel, its barriers counted from H₂ in the gas were on average 0.33 eV too low (21%), and its energies to free an H atom 0.48 eV too high (18%). Some of the measured barriers count from H₂ dissolved in the oxide, which could move that first error by 0.1 eV (6%) either way. Those are all in Si, SiGe, SiC or SiO₂, and no other material's, passivant's or step's energy was checked. In 162 cases drawn at random, a wider search from another seed found a top over 0.1 eV lower in r²SCAN for 11, by up to 1.05 eV (65% of its barrier). In 124 cases, VASP's r²SCAN barrier on the same structures differed by 0.01 eV on average (0.9%).", "notes": ["In HSE06 the path from the end has to climb at least 1.30 eV out of a well past the top, which is more than its barrier. So no rate is given that way.", "In HSE06 the path passes a well of at least 1.30 eV, so it is more than one step, and only one of its tops was climbed.", "In r²SCAN the path from the end has to climb at least 1.03 eV out of a well past the top, which is more than its barrier. So no rate is given that way.", "In r²SCAN the path passes a well of at least 1.03 eV, so it is more than one step, and only one of its tops was climbed.", "In r²SCAN another route's end, with the products placed otherwise, lies 0.06 eV under this one's, so the barrier from there is that much higher."], "conventions": "The reaction energy is the end's less the start's. Each is this route's own local minimum, with the reactants or the products side by side, and their lowest form can lie well under it. Atoms keep their numbers in the clean stack, but for added ones and the site's own H, which follow those, and z runs across the layers. Each near atom is given in one periodic image, so a bond may cross the cell's edge. An IAO charge is an atom's charge in our DFT code's intrinsic atomic orbitals.", "bonds_in_HSE06": {"broken": ["Si2–H232", "Si10–Si12"], "formed": ["Si10–H232", "Si12–H232"]}, "barrier_eV": {"HSE06": 2.71, "HISS": 3.01, "r²SCAN": 2.61, "RPBE": 2.42}, "reverse_barrier_eV": {"HSE06": 0.64, "HISS": 0.77, "r²SCAN": 0.6, "RPBE": 0.52}, "reaction_energy_eV": {"HSE06": 2.07, "HISS": 2.25, "r²SCAN": 2.01, "RPBE": 1.9}, "agreement_of_the_functionals": {"spread_of_the_barrier": "0.59 eV, or 22% of HSE06's barrier", "all_give_the_reaction_energy_one_sign": true}, "paths": {"HSE06": {"distance_along_it_angstrom": [0.0, 2.37, 4.67, 5.54, 8.72, 11.84, 13.4], "uncorrected_energy_eV": [0.0, 1.96, 1.96, 2.09, 0.79, 2.71, 2.07], "lengths_angstrom": {"Si2–H232": [1.48, 1.63, 1.64, 1.56, 1.51, 2.02, 3.11], "Si10–Si12": [2.33, 2.33, 2.33, 2.34, 2.32, 2.52, 3.1], "Si10–H232": [3.09, 2.97, 1.55, 1.67, 2.74, 1.55, 1.62], "Si12–H232": [4.14, 4.88, 2.9, 2.78, 4.46, 1.99, 1.56]}}, "r²SCAN": {"distance_along_it_angstrom": [0.0, 1.54, 2.95, 4.99, 6.82, 8.41, 9.72], "uncorrected_energy_eV": [0.0, 1.91, 1.9, 0.88, 1.74, 2.61, 2.01], "lengths_angstrom": {"Si2–H232": [1.48, 1.5, 1.63, 1.51, 1.63, 2.01, 3.08], "Si10–Si12": [2.33, 2.35, 2.34, 2.32, 2.33, 2.53, 3.1], "Si10–H232": [3.09, 3.44, 2.93, 2.72, 1.6, 1.55, 1.62], "Si12–H232": [4.14, 5.08, 4.86, 4.44, 3.28, 1.98, 1.56]}}}, "hydrogen's_vibrations_in_r²SCAN": {"moving_atoms_with_all_others_held": ["H232"], "harmonic_modes_per_cm": {"start": [657, 688, 2192], "top": ["683i", 619, 1794], "end": [433, 840, 2064]}, "zero_point_energy_to_add_eV": {"barrier": {"H": -0.07, "D": -0.049}, "reverse_barrier": {"H": -0.057, "D": -0.041}, "reaction_energy": {"H": -0.012, "D": -0.009}}}, "rates": {"about": "Estimates as (kT/h) exp(−barrier/kT), with any zero-point term above, and with no entropy or tunnelling. They are for atoms that already lie as at that end, so the supply of a reactant isn't in them. A barrier under 0.15 eV has none, nor has a path with no top between its ends, or an end that is held or that lies over a dip. The isotope ratio is from the harmonic partition functions of the modes above. An error of 0.1 eV is a factor of 18 at 125 °C, and of 6 at 400 °C.", "forward at 125 °C": {"log10_per_second": {"HSE06": -20.5, "HISS": -24.3, "r²SCAN": -19.2, "RPBE": -16.8}, "spread_in_decades": 7.5, "rate_over_that_with_D_for_every_moving_H": 2.0}, "forward at 400 °C": {"log10_per_second": {"HSE06": -6.6, "HISS": -8.9, "r²SCAN": -5.9, "RPBE": -4.4}, "spread_in_decades": 4.5, "rate_over_that_with_D_for_every_moving_H": 1.6}}, "electrons_in_HSE06": {"gap of Si₀.₇₅Ge₀.₂₅, eV": 0.9, "start": {"iao_charges": {"H232": -0.06, "Si2": 0.0, "Si10": 0.52, "Si12": 0.51}}, "top": {"iao_charges": {"H232": 0.02, "Si2": -0.27, "Si10": 0.61, "Si12": 0.57}, "localised orbitals over the valence edge of Si₀.₇₅Ge₀.₂₅": [{"eV": -0.14, "spin": "both", "filling": 1.0, "largest_shares": {"Si2": 0.32, "Si5": 0.07}}]}, "end": {"iao_charges": {"H232": -0.18, "Si2": -0.32, "Si10": 0.74, "Si12": 0.77}, "localised orbitals over the valence edge of Si₀.₇₅Ge₀.₂₅": [{"eV": -0.15, "spin": "both", "filling": 1.0, "largest_shares": {"Si2": 0.31, "Si10": 0.06, "Si5": 0.05}}]}}, "ends_in_HSE06": {"start": [{"atom": "H232", "bonds_angstrom": {"Si2": 1.482}}, {"atom": "Si2", "bonds_angstrom": {"H232": 1.482, "Si10": 2.336, "Si5": 2.343, "Ge24": 2.352}, "bond_angles_degrees": [105.6, 105.7, 108.2, 110.9, 112.2, 113.5]}, {"atom": "Si10", "bonds_angstrom": {"O198": 1.671, "Si12": 2.334, "Si2": 2.336, "Si21": 2.386}, "bond_angles_degrees": [102.0, 105.2, 105.7, 107.2, 113.2, 123.8]}, {"atom": "Si12", "bonds_angstrom": {"O200": 1.65, "Si10": 2.334, "Si11": 2.338, "Ge20": 2.355}, "bond_angles_degrees": [105.3, 107.9, 109.9, 110.6, 111.2, 111.6]}], "end": [{"atom": "H232", "bonds_angstrom": {"Si12": 1.563, "Si10": 1.62}, "bond_angles_degrees": [153.9]}, {"atom": "Si2", "bonds_angstrom": {"Si10": 2.289, "Si5": 2.345, "Ge24": 2.37}, "bond_angles_degrees": [92.9, 103.0, 103.7]}, {"atom": "Si10", "bonds_angstrom": {"H232": 1.62, "O198": 1.654, "Si2": 2.289, "Si21": 2.385}, "bond_angles_degrees": [85.6, 98.7, 104.2, 107.9, 123.9, 125.3]}, {"atom": "Si12", "bonds_angstrom": {"H232": 1.563, "O200": 1.609, "Si11": 2.324, "Ge20": 2.336}, "bond_angles_degrees": [93.1, 107.2, 107.2, 113.1, 114.1, 119.0]}]}, "near_atoms_in_HSE06_angstrom": {"start": {"H232": [-0.83, -1.88, -1.19], "Si10": [1.43, 0.02, -0.29], "Si12": [0.17, 1.97, -0.08], "Si2": [0.14, -1.93, -0.08], "O200": [-0.91, 2.09, -1.33], "O198": [1.9, 0.07, -1.9], "Ge24": [-1.14, -1.94, 1.89], "Ge20": [-1.15, 1.93, 1.87], "Si144": [-1.65, 1.08, -2.34], "O174": [-2.64, 0.08, -1.54], "O217": [-0.5, 0.23, -3.11], "Si21": [2.95, -0.04, 1.54], "Si153": [1.01, -0.36, -3.19], "Si7": [-3.68, -0.03, -0.25], "O185": [0.97, -1.95, -3.26], "Si5": [1.39, -3.9, -0.28], "Si11": [1.53, 3.87, -0.12], "O173": [-2.42, -3.85, -1.27], "O231": [1.9, -3.98, -1.87], "Si145": [1.05, -3.55, -3.19], "O188": [2.42, 4.0, -1.49], "H124": [-2.86, 3.84, -1.34], "O218": [-0.47, -4.06, -3.1], "Si135": [-1.61, -4.83, -2.27], "Si6": [0.09, 5.71, -0.07]}, "top, those over 0.1 Å from the start": {"H232": [0.0, 0.0, 0.0], "Si10": [1.51, -0.15, -0.28], "Si2": [-0.14, -1.98, -0.34], "O200": [-0.82, 2.03, -1.34]}, "end, those over 0.1 Å from the start": {"H232": [0.8, 0.92, 0.2], "Si10": [1.53, -0.44, -0.3], "Si12": [0.0, 2.25, -0.02], "Si2": [-0.16, -1.99, -0.37], "Ge24": [-1.06, -1.94, 1.82], "Ge20": [-1.26, 1.96, 1.93], "Si5": [1.33, -3.79, -0.29], "Si11": [1.56, 3.97, -0.12]}}, "other_routes_in_r²SCAN": ["Its top lies 0.02 eV over the given one's."], "run_times": ["r²SCAN relaxation in our DFT code (231 atoms): 51 s on 16 vCPUs (AMD EPYC).", "r²SCAN single point with a search for lower states in our DFT code, 5 runs (231 atoms): 130 to 620 s each on 16 vCPUs (AMD EPYC, AMD EPYC 9755, Intel Xeon).", "sketches of the reaction's routes from a model of springs: 6 s on 2 vCPUs (AMD EPYC).", "searches for saddles and their ends with a learned potential, and not DFT (231 atoms): 20 s on one shared H100.", "r²SCAN single point in our DFT code, 4 runs (231 atoms): 43 to 157 s each on 16 vCPUs (AMD EPYC, Intel Xeon, Intel Xeon 6975P-C).", "r²SCAN relaxation of a reaction's end in our DFT code, 8 runs (231 atoms): 63 to 157 s each on 16 vCPUs (AMD EPYC, AMD EPYC 9755, Intel Xeon).", "r²SCAN elastic band in our DFT code, 2 runs (231 atoms): 871 to 937 s each on 16 vCPUs (AMD EPYC).", "HSE06 relaxation in our DFT code (231 atoms): 279 s on 16 vCPUs (AMD EPYC).", "HSE06 single point with a search for lower states in our DFT code (231 atoms): 31 s on one H200.", "HSE06 relaxation of a reaction's end in our DFT code, 2 runs (231 atoms): 322 to 524 s each on 16 vCPUs (Intel Xeon, Intel Xeon 6975P-C).", "HSE06 elastic band in our DFT code (231 atoms): 2,987 s on 32 vCPUs (AMD EPYC).", "HSE06 single point with a search for lower states in our DFT code, 4 runs (231 atoms): 32 to 46 s each on one H100.", "HISS single point with a search for lower states in our DFT code, 4 runs (231 atoms): 47 to 64 s each on one H100.", "HISS single point with a search for lower states in our DFT code (231 atoms): 48 s on one H200.", "RPBE single point with a search for lower states in our DFT code, 5 runs (231 atoms): 94 to 176 s each on 16 vCPUs (AMD EPYC, Intel Xeon).", "r²SCAN displacements of hydrogen in our DFT code, 3 runs (231 atoms): 313 to 556 s each on 16 vCPUs (Intel Xeon)."]}